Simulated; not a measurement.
{"formula": "Zr2Ru3In", "space_group": "P4/mmm", "property": "relaxed structure and formation energy", "method": {"name": "r²SCAN", "program": "dft", "known_error": "On alloys and other crystals with few anions or none in our tests, it missed measured formation enthalpies by 0.05 eV per atom and volumes by 1.5% on average. Its competing phases and elements may have used any of our builds. Put on one zero, their energies agreed within 0.13 meV per atom in nine of ten, but about one magnetic run in fifty ended in another state."}, "notes": ["A learned potential took the relaxation's first steps, and DFT finished it. No distortion of lower symmetry was looked for, except any that an order of spins or orbitals brings, so the crystal may be unstable against one.", "The hull is built from a list of measured and predicted phases of these elements, in the same method. Most of those were relaxed by a learned potential and then loosely by DFT, which in a few left the potential's cell as it was.", "In our tests the cohesive energies of 22 transition metals missed by 0.4 eV per atom on average, and a compound carries its elements' errors in proportion.", "The states at the Fermi level are averaged over about 0.1 eV.", "A label such as Ru1 counts that element's sites, in the structure's order.", "The formation energy is relative to ω-Zr (lower in r²SCAN than its usual form), hcp Ru and tetragonal In.", "Our list of phases has no other structure of this formula, so none was compared."], "structure": {"cell": {"a": 3.256, "c": 9.627}, "sites": [["Zr", "2g", 0, 0, 0.1719], ["Ru", "1c", 0.5, 0.5, 0], ["Ru", "2h", 0.5, 0.5, 0.3306], ["In", "1b", 0, 0, 0.5]], "relaxed_in": "r²SCAN", "before_relaxation": {"source": "a calculated one from the Alexandria database", "space_group": "P4/mmm", "cell": {"a": 3.282, "c": 9.662}, "sites": [["Zr", "2g", 0, 0, 0.1721], ["Ru", "1c", 0.5, 0.5, 0], ["Ru", "2h", 0.5, 0.5, 0.3306], ["In", "1b", 0, 0, 0.5]]}}, "values": {"formation_energy_eV_per_atom": -0.549, "energy_above_hull_meV_per_atom": 31, "cohesive_energy_eV_per_atom": 5.99, "band_gap_eV": 0.0, "states_at_fermi_level_per_eV_per_atom": 0.39, "unenhanced_sommerfeld_coefficient_mJ_per_K2_per_mol_of_atoms": 0.91, "density_g_per_cm3": 9.77, "volume_Å3_per_atom": 17.02, "magnetic_order": "none", "dimensions_of_bonding": 3, "is_polar": false, "nearest_neighbours_Å": {"Zr–Ru": 2.76, "Ru–In": 2.82}, "neighbours": {"Zr": "8 Ru (4 at 2.76 and 4 at 2.84 Å), 1 In at 3.16 Å and 5 Zr (4 at 3.26 and 1 at 3.31 Å)", "Ru1": "8 Zr at 2.84 Å and 6 Ru (2 at 3.18 and 4 at 3.26 Å)", "Ru2": "4 Zr at 2.76 Å, 4 In at 2.82 Å and 6 Ru (1 at 3.18 and 5 at 3.26 Å)", "In": "8 Ru at 2.82 Å, 2 Zr at 3.16 Å and 4 In at 3.26 Å"}, "lowest_mixture_of_other_formulas": [{"formula": "Zr3Ru4In", "space_group": "R-3m", "share_of_atoms": 0.889, "formation_energy_eV_per_atom": -0.633, "structure_is_from": "Alexandria"}, {"formula": "RuIn3", "space_group": "P4_2/mnm", "share_of_atoms": 0.074, "formation_energy_eV_per_atom": -0.243, "structure_is_from": "the Materials Project"}, {"formula": "Ru", "share_of_atoms": 0.037}], "energy_above_that_mixture_meV_per_atom": 31}, "notes_on_the_results": {"notes": ["No lower state came from starting with parallel spins."]}, "run_times": {"relaxation_and_ground_state": ["The learned potential PET-MAD, first guess at the structure, which DFT may not use (6 atoms): 11 s on 4 vCPUs (AMD EPYC).", "r²SCAN single point, 5 runs (6 atoms): from 6 s (324 k-points, light settings) to 13 s (864 k-points) on 4 vCPUs (AMD EPYC), summing to 46 s.", "r²SCAN relaxation (6 atoms, 384 k-points, 7 steps): 13 s on 4 vCPUs (AMD EPYC).", "r²SCAN relaxation (6 atoms, 864 k-points, 4 steps): 8 s on 16 vCPUs (AMD EPYC).", "r²SCAN single point with band energies (6 atoms, 432 k-points, bands at 205 k-points): 20 s on 4 vCPUs (AMD EPYC).", "Together these used 8.1 vCPU-minutes."]}}